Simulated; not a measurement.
{"formula": "ScMg2Co9", "space_group": "R-3m", "property": "magnetic moments under pressure", "method": {"name": "r²SCAN, from cells of slightly less and more volume with the shape and atoms relaxed, at 0 K", "program": "dft", "known_error": "In our tests of r²SCAN on three strongly magnetic metals, the net moment's fall with pressure was within 12% of the measured one in two of them, but three times too small in YFe₂, and in 29 crystals whose d ln m/d ln V was 1 or more, another meta-GGA found no magnetic order in half, and typically differed by a factor of two in the rest."}, "notes": ["The remaining notes are on the crystal's structure and ground state.", "r²SCAN puts the magnetic metals Cr, Fe and Co too low in energy beside many of their compounds, so one that has been made can seem unstable, most of all where that element is among its competing phases.", "r²SCAN can give a metal moments that are too large, or that the real one lacks, and can choose the wrong order."], "caution": "Some of these results are doubtful; see the notes after them.", "structure": {"cell": {"a": 4.82, "c": 23.376}, "sites": [["Sc", "3a", 0, 0, 0], ["Mg", "6c", 0, 0, 0.1442], ["Co", "3b", 0, 0, 0.5], ["Co", "6c", 0, 0, 0.3341], ["Co", "18h", 0.1652, 0.8348, 0.2498]], "relaxed_in": "r²SCAN", "starting_structure": "a calculated one from the Alexandria database"}, "values": {"log_moment_slope_with_log_volume": 0.59, "hydrostatic_bulk_modulus_GPa": 140}, "ground_state": {"method": "r²SCAN", "program": "dft", "energy_above_hull_meV_per_atom": 37, "magnetic_order": "ferromagnetic"}, "notes_on_the_results": {"notes": ["With 2% less and more volume (steps of 0.02 in ln V), and the shape and atoms relaxed, in the same magnetic order, the pressure changes by +2.93 and −2.68 GPa, which is a bulk modulus of 140 GPa. Each 1% of volume changes a by 0.37% and c by 0.26%.", "The integral of the spin density's size, which is 1.58 μB per atom, changes by −1.20% when squeezed and by +1.16% when stretched, so d ln m/d ln V is 0.59. The net moment changes by −0.131 and +0.124 μB per formula unit.", "Its elastic constants didn't settle whether the structure is mechanically stable, and these results are for it with its symmetry kept."]}, "run_times": {"this_property": ["r²SCAN relaxation in a fixed cell, 5 runs (12 atoms, 700 k-points, spin-polarised): from 18 s (2 steps) to 68 s (3 steps) on 16 vCPUs, summing to 3.8 min."]}}